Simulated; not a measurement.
{"material": "amorphous SiO₂/largely crystalline HfO₂ with an oxide layer of 50% Sc and 50% Ta, at 10.9×10¹⁴ cations/cm²", "family": "thinner and thicker dipole layers between amorphous silica and largely crystalline hafnia", "design": {"dopant": "Ta", "codopant": "Sc", "share": 50, "cations": 12}, "added_cations_1e14_per_cm2": {"Sc": 5.44, "Ta": 5.44}, "method": "Learned potentials made this structure. NEP89 quenched the two films, and PET-MAD relaxed them, and then, with every mass set to 25 u, melted the middle of the stack at 5000 K, held it at 3200 K for 4.5 ps, cooled it to 1400 K in 9 ps and then to 100 K, and relaxed it. r²SCAN at 500 eV (PAW, Γ point, dipole correction) then relaxed it for up to 12 steps, towards 0.12 eV/Å. Atoms tagged 0 stayed where the potentials put them, and those tagged 2 moved as one body. The undoped stacks' and crystalline oxides' values were calculated beforehand in the DFT code, with the same PAW files. A threshold shift is the vacuum step of a blank, which is the same stack with a layer of HfO₂, less this stack's. The blank's layer has as many cations as this one. What HSE06 adds to the blank is taken from a blank with eight. No cell was tested for whether bonds still join the silica to the hafnia.", "check_against_measurements": "At this dose the method failed its check. With La, Al and Y, mean shifts from the blank were 0.37 V off, where predicting no shift gives 0.29, though the three came out in the measured order. From the stack with no layer, which wasn't the check's zero, they were 0.20 V off. The measured values were interpolated or scaled from other doses, and the other elements and quantities are unchecked at this one. Measured with Sc alone, in other stacks: −0.05 V for a whole film of its oxide, with fixed charge taken out (Adachi et al., ECS Transactions 11(4), 157, 2007). Measured with Ta alone, in other stacks: about +0.1 V from a cap of unknown dose (Sato et al., VLSI Symposium 2008).", "limits": "There is no silicon channel, gate metal or fixed charge, and the layer was put at the interface by hand. The potentials have no explicit long-range electrostatics. PET-MAD's energies favour large dipoles more than r²SCAN's do, so it probably exaggerates differences between layers. The slab's free faces can set its gap. The melt's height is fixed by an assumed volume for each oxide, which the added thickness mostly repeats.", "note": "This is one small glass. Its step scatters from glass to glass by 0.6 to 1.2 V, depending on the layer, so only the mean of many is a prediction. A state's shares are as the DFT code divides it among the atoms, and another division would give other shares.", "zero_of_the_shifts": "The blank only adds HfO₂ to HfO₂, which should shift nothing, yet its vacuum step lies 0.41 ± 0.05 V from that of the stack with no layer, for an unknown cause. So the zero of these shifts is unsure by about that much, and those from the blank were mostly more negative than the measured ones. This layer's mean shift is negative from the blank and positive from the stack with no layer, so the calculation doesn't show which way it moves a threshold.", "threshold_shift_of_all_cells_V": {"mean": -0.111, "standard_error": 0.075, "cells": 128, "mean_from_the_stack_with_no_layer": 0.299}, "r2SCAN": {"vacuum_step_hafnia_less_silica_eV": -0.861, "slab_gap_eV": 3.966, "highest_filled_state_shares": {"Si": 0.02, "O": 0.94, "Hf": 0.01, "Sc": 0.02, "Ta": 0.01}, "lowest_empty_state_shares": {"Si": 0.0, "O": 0.32, "Hf": 0.12, "Sc": 0.04, "Ta": 0.52}, "threshold_shift_V": -1.132, "largest_force_left_eV_per_angstrom": 0.07, "dopants": {"Sc": {"effective_coordination_number": 4.71, "oxygen_bond_angstrom": 2.072, "share_of_its_oxygens_on_Si": 0.34, "share_of_its_oxygens_on_Hf": 0.48}, "Ta": {"effective_coordination_number": 4.94, "oxygen_bond_angstrom": 1.936, "share_of_its_oxygens_on_Si": 0.17, "share_of_its_oxygens_on_Hf": 0.55}}, "Si_O_Si_bridges": 42, "oxygens_on_one_Si": 12, "O_O_bonds": 0}, "structure_from_the_learned_potentials": {"cell_angstrom": [10.5, 10.5, 31.0], "elements": "Si Si Si O O Si O Si O O O O O Si O Si O Si O O O Si O O Si O O O O O Si Si Si O Si Si O Si O O O O Si O Si O O O O O Si Si O O O Si Si O O O Si O O Si O O O O O O O O O O Hf O Hf Hf Hf O O Hf O O O O O O Hf Hf O Hf Hf O O Hf Hf O O Hf Hf Hf O O O Hf O Hf O Hf Hf O O O O O Hf O O Hf O O O O O O O O O O Hf O O O O O Hf O O Hf O O O Hf Sc Sc O Sc O O Ta O Sc O O O O Sc O O Sc O O O O O O Ta O O O O O Ta O Ta O O Ta Ta", "tags": "011111111000010101011101111100100011001111100111110000000001000010010111211122221121122112212122121221212111221211121122111121211211222121222221111111111111111111111111111111111111", "positions_angstrom": [[6.223, 4.49, 6.725], [6.184, 4.143, 9.849], [7.499, 2.32, 13.608], [4.191, 3.509, 13.188], [8.049, 7.648, 11.769], [0.082, 5.083, 11.519], [0.63, 4.913, 9.993], [8.608, 2.941, 11.078], [10.451, 6.578, 12.0], [4.187, 0.811, 6.074], [7.568, 8.087, 6.176], [6.368, 3.982, 8.253], [7.666, 4.291, 5.977], [3.574, 7.201, 12.054], [9.73, 7.758, 7.657], [3.055, 1.192, 11.515], [4.166, 2.169, 8.268], [3.826, 2.19, 14.131], [9.373, 4.705, 7.911], [10.306, 1.258, 16.504], [1.922, 0.151, 11.026], [9.636, 7.958, 12.284], [4.89, 8.663, 6.529], [4.58, 9.47, 15.455], [9.203, 2.415, 16.286], [5.208, 7.506, 11.934], [6.638, 5.536, 10.458], [8.7, 2.112, 12.45], [3.679, 10.112, 8.368], [10.27, 10.38, 7.385], [6.915, 9.441, 9.194], [9.988, 9.17, 8.399], [6.169, 7.696, 6.985], [6.127, 0.39, 8.55], [6.561, 8.477, 12.067], [3.694, 3.978, 11.692], [9.416, 6.224, 5.628], [9.2, 7.764, 6.122], [9.669, 2.794, 9.905], [0.833, 4.244, 12.669], [2.608, 8.065, 11.013], [9.546, 7.663, 16.505], [1.438, 9.154, 10.61], [8.571, 9.499, 9.076], [10.389, 3.931, 8.924], [6.524, 9.466, 10.778], [8.109, 2.058, 15.112], [7.112, 2.952, 10.52], [3.303, 5.582, 11.811], [4.299, 5.401, 15.407], [9.216, 4.729, 6.281], [3.746, 9.859, 6.748], [6.428, 7.874, 8.608], [5.076, 3.48, 6.119], [2.205, 9.547, 6.207], [0.645, 10.102, 6.052], [0.906, 2.618, 6.382], [0.977, 9.071, 9.019], [0.717, 1.18, 5.58], [4.709, 3.856, 10.453], [3.995, 2.358, 6.648], [5.842, 6.102, 6.687], [2.51, 2.918, 6.256], [4.596, 0.791, 9.031], [4.366, 0.9, 10.604], [0.59, 2.769, 8.002], [10.373, 3.712, 5.705], [0.005, 8.988, 11.393], [10.183, 8.895, 5.356], [8.165, 9.824, 15.707], [6.969, 3.864, 13.486], [3.106, 7.651, 13.542], [9.722, 4.664, 23.821], [6.166, 6.075, 20.008], [7.974, 7.973, 15.037], [4.517, 5.954, 21.994], [0.973, 0.529, 24.114], [6.222, 8.438, 25.211], [2.718, 3.191, 25.214], [6.222, 9.911, 23.822], [4.687, 3.278, 21.645], [9.667, 2.361, 21.43], [6.221, 1.939, 23.629], [0.948, 0.753, 22.009], [8.152, 6.141, 18.408], [4.47, 1.894, 25.586], [0.972, 1.899, 25.587], [4.379, 0.768, 21.84], [4.498, 4.841, 20.203], [9.722, 3.193, 25.214], [2.723, 9.914, 23.828], [9.878, 7.189, 21.568], [6.219, 3.19, 25.213], [8.034, 6.394, 21.979], [0.972, 7.147, 25.587], [9.725, 8.442, 25.216], [4.582, 9.88, 20.097], [2.722, 1.942, 23.628], [7.763, 8.729, 18.449], [4.471, 0.527, 24.113], [4.469, 5.776, 24.107], [7.925, 10.222, 19.975], [6.225, 7.188, 23.624], [4.431, 8.482, 21.645], [7.968, 1.895, 25.585], [0.769, 10.002, 20.262], [9.338, 8.783, 20.441], [2.611, 2.078, 21.473], [7.973, 7.144, 25.58], [0.971, 5.781, 24.111], [6.164, 7.271, 21.614], [0.968, 4.341, 25.64], [6.401, 3.94, 16.77], [1.004, 3.318, 21.643], [1.609, 4.581, 18.013], [4.47, 4.336, 25.635], [1.103, 4.804, 20.043], [0.958, 5.95, 21.952], [9.728, 1.944, 23.63], [2.722, 8.44, 25.214], [5.074, 8.674, 18.65], [7.68, 3.232, 21.224], [7.872, 0.809, 21.97], [2.799, 6.09, 20.113], [7.97, 4.337, 25.636], [5.863, 3.372, 19.261], [9.724, 9.914, 23.827], [6.222, 0.884, 19.978], [4.773, 1.862, 15.38], [6.221, 4.661, 23.822], [2.685, 7.534, 21.491], [2.64, 9.178, 20.069], [4.473, 7.142, 25.58], [2.72, 7.191, 23.627], [9.732, 7.193, 23.628], [1.822, 1.192, 19.769], [7.97, 5.776, 24.109], [0.93, 8.543, 21.776], [2.718, 4.664, 23.825], [7.971, 0.526, 24.114], [4.474, 9.584, 25.638], [7.97, 9.586, 25.639], [0.974, 9.59, 25.644], [6.177, 7.14, 18.183], [7.368, 5.492, 12.264], [6.292, 0.209, 15.208], [4.537, 5.762, 18.169], [7.916, 4.156, 19.006], [4.067, 1.3, 18.486], [2.614, 2.77, 11.331], [1.062, 3.919, 14.518], [8.672, 2.97, 17.678], [2.397, 2.382, 18.242], [10.012, 3.639, 15.464], [1.581, 9.578, 15.418], [2.303, 2.557, 14.745], [6.716, 8.965, 13.586], [6.223, 5.137, 15.249], [9.608, 8.3, 13.825], [9.742, 3.921, 20.013], [10.248, 9.806, 16.257], [3.661, 3.446, 17.09], [3.46, 0.98, 13.078], [2.838, 7.337, 16.721], [9.032, 4.512, 11.566], [6.637, 9.032, 20.882], [9.599, 0.927, 20.02], [3.15, 5.389, 16.889], [6.403, 1.194, 13.452], [7.44, 6.289, 14.014], [6.558, 7.026, 16.254], [1.713, 5.369, 15.306], [0.097, 9.298, 18.277], [6.191, 2.106, 21.462], [2.86, 3.506, 19.936], [9.387, 7.679, 18.374], [10.492, 6.604, 19.616], [6.462, 0.995, 17.117], [5.385, 2.433, 17.459], [3.059, 8.501, 15.272]]}, "structure_after_r2SCAN": {"cell_angstrom": [10.5, 10.5, 31.0], "elements": "Si Si Si O O Si O Si O O O O O Si O Si O Si O O O Si O O Si O O O O O Si Si Si O Si Si O Si O O O O Si O Si O O O O O Si Si O O O Si Si O O O Si O O Si O O O O O O O O O O Hf O Hf Hf Hf O O Hf O O O O O O Hf Hf O Hf Hf O O Hf Hf O O Hf Hf Hf O O O Hf O Hf O Hf Hf O O O O O Hf O O Hf O O O O O O O O O O Hf O O O O O Hf O O Hf O O O Hf Sc Sc O Sc O O Ta O Sc O O O O Sc O O Sc O O O O O O Ta O O O O O Ta O Ta O O Ta Ta", "tags": "011111111000010101011101111100100011001111100111110000000001000010010111211122221121122112212122121221212111221211121122111121211211222121222221111111111111111111111111111111111111", "positions_angstrom": [[6.223, 4.49, 6.725], [6.158, 4.233, 9.827], [7.389, 2.499, 13.556], [4.121, 3.68, 13.097], [7.988, 7.774, 11.692], [0.026, 5.239, 11.418], [0.617, 4.984, 9.925], [8.577, 3.07, 11.085], [10.398, 6.748, 11.841], [4.187, 0.811, 6.074], [7.568, 8.087, 6.176], [6.368, 3.982, 8.253], [7.666, 4.291, 5.977], [3.532, 7.33, 11.995], [9.73, 7.758, 7.657], [3.017, 1.33, 11.466], [4.166, 2.169, 8.268], [3.711, 2.416, 14.075], [9.373, 4.705, 7.911], [10.229, 1.589, 16.356], [1.887, 0.288, 10.968], [9.568, 8.106, 12.2], [4.89, 8.663, 6.529], [4.463, 9.773, 15.344], [9.078, 2.708, 16.165], [5.169, 7.583, 11.873], [6.61, 5.644, 10.382], [8.655, 2.28, 12.479], [3.679, 10.112, 8.368], [10.27, 10.38, 7.385], [6.912, 9.455, 9.165], [9.988, 9.17, 8.399], [6.169, 7.696, 6.985], [6.127, 0.39, 8.55], [6.496, 8.581, 12.006], [3.632, 4.124, 11.601], [9.416, 6.224, 5.628], [9.2, 7.764, 6.122], [9.657, 2.846, 9.938], [0.8, 4.412, 12.556], [2.587, 8.204, 10.967], [9.372, 7.902, 16.366], [1.407, 9.279, 10.597], [8.571, 9.499, 9.076], [10.389, 3.931, 8.924], [6.462, 9.554, 10.719], [7.927, 2.248, 15.085], [7.076, 3.067, 10.546], [3.242, 5.726, 11.721], [4.14, 5.54, 15.27], [9.216, 4.729, 6.281], [3.746, 9.859, 6.748], [6.428, 7.874, 8.608], [5.076, 3.48, 6.119], [2.205, 9.547, 6.207], [0.645, 10.102, 6.052], [0.906, 2.618, 6.382], [0.977, 9.071, 9.019], [0.717, 1.18, 5.58], [4.663, 3.983, 10.381], [3.995, 2.358, 6.648], [5.842, 6.102, 6.687], [2.51, 2.918, 6.256], [4.596, 0.791, 9.031], [4.345, 0.969, 10.599], [0.59, 2.769, 8.002], [10.373, 3.712, 5.705], [-0.034, 9.175, 11.382], [10.183, 8.895, 5.356], [8.052, 10.07, 15.55], [6.884, 4.042, 13.432], [3.068, 7.832, 13.464], [9.323, 5.083, 23.595], [5.802, 6.447, 19.826], [7.824, 8.169, 14.938], [4.11, 6.379, 21.778], [0.574, 0.948, 23.888], [5.823, 8.856, 24.985], [2.319, 3.61, 24.988], [5.823, 10.33, 23.596], [4.315, 3.692, 21.493], [9.291, 2.724, 21.214], [5.822, 2.358, 23.403], [0.547, 1.158, 21.777], [7.825, 6.497, 18.263], [4.071, 2.313, 25.36], [0.572, 2.318, 25.361], [3.987, 1.173, 21.596], [4.129, 5.22, 20.047], [9.322, 3.612, 24.988], [2.324, 10.333, 23.602], [9.494, 7.579, 21.354], [5.819, 3.608, 24.987], [7.647, 6.806, 21.764], [0.572, 7.566, 25.361], [9.326, 8.861, 24.99], [4.186, 10.278, 19.846], [2.323, 2.36, 23.402], [7.43, 9.066, 18.178], [4.072, 0.946, 23.887], [4.07, 6.194, 23.881], [7.534, 10.592, 19.651], [5.826, 7.606, 23.398], [4.052, 8.887, 21.404], [7.568, 2.313, 25.359], [0.389, 10.382, 20.048], [8.963, 9.15, 20.18], [2.243, 2.454, 21.263], [7.573, 7.563, 25.354], [0.572, 6.199, 23.885], [5.781, 7.685, 21.397], [0.568, 4.76, 25.414], [6.215, 4.213, 16.844], [0.638, 3.706, 21.428], [1.334, 4.845, 17.764], [4.071, 4.754, 25.409], [0.746, 5.147, 19.858], [0.572, 6.337, 21.732], [9.328, 2.362, 23.404], [2.323, 8.858, 24.988], [4.731, 9.03, 18.448], [7.348, 3.644, 21.07], [7.485, 1.216, 21.735], [2.428, 6.45, 19.892], [7.571, 4.756, 25.41], [5.536, 3.646, 19.221], [9.325, 10.333, 23.601], [5.853, 1.242, 19.767], [4.674, 2.151, 15.332], [5.822, 5.08, 23.596], [2.31, 7.924, 21.257], [2.252, 9.546, 19.828], [4.074, 7.561, 25.354], [2.321, 7.61, 23.401], [9.333, 7.612, 23.402], [1.46, 1.568, 19.542], [7.571, 6.195, 23.883], [0.544, 8.931, 21.549], [2.319, 5.082, 23.599], [7.572, 0.944, 23.888], [4.074, 10.003, 25.412], [7.571, 10.005, 25.413], [0.575, 10.008, 25.418], [5.853, 7.498, 18.017], [7.286, 5.636, 12.217], [6.194, 0.47, 15.168], [4.246, 6.069, 18.007], [7.584, 4.493, 18.748], [3.745, 1.546, 18.326], [2.575, 2.899, 11.225], [0.918, 4.126, 14.41], [8.553, 3.298, 17.529], [2.045, 2.736, 18.029], [9.785, 3.914, 15.237], [1.438, 9.853, 15.218], [2.193, 2.798, 14.678], [6.615, 9.135, 13.491], [6.078, 5.338, 15.219], [9.495, 8.406, 13.745], [9.387, 4.301, 19.802], [10.1, 10.101, 16.07], [3.466, 3.718, 17.006], [3.366, 1.17, 13.052], [2.715, 7.602, 16.507], [8.981, 4.663, 11.499], [6.307, 9.396, 20.624], [9.207, 1.289, 19.789], [2.925, 5.64, 16.702], [6.286, 1.385, 13.378], [7.31, 6.466, 13.952], [6.319, 7.269, 16.105], [1.528, 5.632, 15.118], [-0.207, 9.653, 18.072], [5.836, 2.527, 21.213], [2.518, 3.858, 19.737], [9.073, 8.022, 18.205], [10.169, 6.96, 19.419], [6.298, 1.248, 17.114], [5.131, 2.644, 17.428], [2.941, 8.81, 15.115]]}, "run_times": ["melt and quench of 2 cells with the learned potential PET-MAD, 64 runs (180 atoms): 2,666 to 7,675 s each on 4 vCPUs (AMD EPYC, Intel Xeon).", "r²SCAN relaxation, 128 runs (180 atoms): 144 to 955 s each on 16 vCPUs (AMD EPYC, Intel Xeon).", "HSE06 single point, 4 runs (180 atoms): 532 to 933 s each on 16 vCPUs (AMD EPYC)."]}